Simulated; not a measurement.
{"film": "amorphous InGaZnO₄ of low density (4.75 g/cm³)", "defect": "one F in place of an O", "series": "F atoms in place of O in amorphous InGaZnO₄ of low density (4.75 g/cm³), from site to site", "method": "Plane-wave PAW DFT in our DFT code, at the one k-point (¼, ¼, ¼) and at the film's own fixed lattice. r²SCAN found the structures, with the middle of a smooth cutoff at 330 eV in the searches and then at 540 eV. HSE06, DD-PBE0 and HISS are single points at those structures, at 510 eV. DD-PBE0 has 1/ε∞ = 0.337 of exact exchange, by the film's calculated ε∞, and HISS is a double range-separated hybrid. An even number of electrons was relaxed without spin, and then tested for a lower magnetic state in r²SCAN, but not in the hybrids. \"HSE06, relaxed\" is no single point, but has each structure converged again in HSE06. At each charge DFT relaxed starting structures about the site. Where a first round of those gave a form of the wanted sort, with an even number of electrons, a learned potential proposed more. The lowest form of that sort was taken, which needn't be the lowest in the cell. Where hops were searched, it then settled, step by step, into any lower minimum that it reaches with its charge kept, either over less than 0.2 eV or, if that minimum is no hop away, by a way no higher than its lowest hop. The film wasn't annealed about it. At +1 it's the ion F⁻ at the chosen O's site, or within 2.5 Å of it. At −1, r²SCAN searched for a form that traps two further electrons on metals, of which one lies within 4.2 Å of that site or of the ion. Where there is none, or the level (+1/−1) lies over the conduction edge, it's a shallow donor as far as this search shows, and any such trap is at most metastable. Its starts had the ion at or beside its site, so that form and level are for an ion that has had no time to diffuse away. Parting into a neutral vacancy and a distant ion is often lower, and is estimated apart, where both were calculated. That adds the vacancy's formation energy to that of the added ion that is its cell's lowest in r²SCAN, with no interaction or barrier. Charge 0 wasn't searched, since all three traps of one electron that we tested gave it to the band in a larger cell. A formation energy has the Fermi level at the same method's conduction edge, counts F from ½F₂ and O from ½O₂ at rest, and has Kumagai and Oba's correction for a charge's images. A level (q/q′) is the Fermi level at which those charges' lowest forms tie. Unless they say otherwise, levels are counted from the same method's conduction edge in the perfect cell, with its atoms at rest, so a positive one is in the band. The valence edge is that cell's highest filled level, and a level under it means that the holes would rather be in the band. Two charges' forms may lie at different places, and what is calculated from both then includes the energy of that move. The edges are from a 2×2×2 mesh through Γ. Electrons that spread over more than a quarter of the atoms are the band's, and give no value. Atoms' charges and spins, lengths and harmonic wavenumbers are r²SCAN's, the last with all but the defect's own atoms held. A free energy adds the ideal gases, those atoms' modes and an O₂'s spin states, less the chosen O's three modes for each O of the film that those atoms include or replace, and no other change in the film's vibrations or edges. To see whether the glass itself had relaxed, each of r²SCAN's forms was undone and relaxed, which can miss a gain. A form one hop away wasn't, and may include one. It's the end of a hop that was recorded, and others may end lower. In, Ga and Zn count as bonded to O, F or N within 2.65, 2.35 and 2.5 Å, and to Cl within 0.35 more. Two anions are bonded within 2.1 Å, or 2.3 with Cl. A metal's count of O leaves out an added O₂. Its bond to O is broken or made if it passes that length by 0.15 Å on both sides. Coordinates are in Å from the middle of the defect's anions, or from the O that has most of a lone hole, as are a form's distances to the chosen site and to other forms. The film's change leaves out any atom that is added or taken out, with its bonds.", "film's_making": "The film is modelled by 8 cubic, periodic and stoichiometric cells of 168 atoms, with no surface and no hydrogen of their own. A learned potential cooled each from a melt, at 10 K/ps from 1,900 to 700 K, in a swollen box that it then released, which left it less dense, with wider voids. r²SCAN relaxed the cells to zero pressure, though a cube keeps a shear stress of about 1 GPa, and aged them: it put a vacancy (neutral, and +2) or a proton at each O, or a hydride beside each metal atom, relaxed, undid that and relaxed again, and kept any form that was over 0.04 eV lower with no O–O or metal–metal bond. A wider search can still find lower ones. A sputtered or ALD film isn't made so, and its structure may differ.", "known_errors": "At 30 sites of ten such defects in three compositions, r²SCAN's search was repeated with up to twice the starts and other random shakes. Of their 55 forms, 51 kept their energy within 0.05 eV. The other four differed by 0.3 to 0.5 eV (20 to 35% of r²SCAN's mean gap), two each way, so a search can miss a lower form. The two that fell were among the five traps beside F or Cl, so the level (+1/−1) may well be too high, there by 0.15 eV. In cells four times as large, relaxed again in r²SCAN at the lower cutoff and with no new search, 55 formation energies moved by 0.13 eV, and 39 levels by 0.12 (root mean squares; both about 9% of that gap). Those of charged added O, of two holes and of two trapped electrons moved by up to 0.5. At the same structures, 16 r²SCAN levels differed in VASP by 0.04 eV, and 47 formation energies by 0.08 (root mean squares; 3 and 6% of that gap). From each method's conduction edge, 27 two-electron levels of added O, and of N, F or Cl in an O's place, lay on average 0.60 eV higher in r²SCAN than in the RPA with G₀W₀'s edge, and 0.42 higher in HSE06 (20 and 14% of G₀W₀'s gap). DD-PBE0's and HISS's differed from the RPA's by 2 and 4% of it (root mean squares).", "lab_check": "No energy or level of this defect in an amorphous film was compared with a measurement, so those and their trends with composition are unchecked. In crystals, the enthalpies of making ZnF₂ and GaF₃ from their metals' oxides and F₂, with O₂ given off, were compared with measured ones, at 298 K and with r²SCAN's harmonic modes. HSE06's were 2.5% off (0.05 eV for each F; a root mean square), within our bar of 0.2 eV, r²SCAN's and DD-PBE0's 3%, and HISS's 6%. In crystalline In₂O₃ and ZnO, r²SCAN's search found no form that traps further electrons. That agrees with measured films of In₂O₃ and (Mg,Zn)O, in which F is a shallow donor, though most of their F gives no carrier. HSE06's gap of amorphous InGaZnO₄ is 21% under measured ones, and DD-PBE0's and HISS's are 8 to 9% over.", "cell": {"atoms": "In24 Ga24 Zn24 O96", "side_Å": 13.92, "film's_density_g/cm³": 4.75}, "site": "cell 1, site 143 (In3), an O that was chosen at random, apart from its cell's others", "that_O_in_the_perfect_film": {"its_metals_(and_how_many_O_each_has)": "In at 2.11 Å (5 O), In at 2.14 Å (5 O), In at 2.26 Å (5 O)", "Bader_charge_e": -1.26, "electron's_potential_energy_over_the_mean_at_O_eV": 0.49, "atoms_within_3.5_Å_of_it_xyz": "O 0.00 0.00 0.00; In -0.24 0.84 -1.91; In -0.94 1.13 1.55; In -1.38 -1.78 0.15; O -2.05 -0.58 1.67; O -1.79 -1.14 -1.88; Zn 2.61 1.48 -0.43; O 1.36 2.20 -1.60; O -2.19 2.45 0.42; O 0.45 -0.60 -3.27; O 0.37 2.88 1.85"}, "cell's_gap_eV": {"r²SCAN": 1.61, "HSE06": 2.76, "DD-PBE0": 4.31, "HISS": 3.64, "HSE06, relaxed": 2.82}, "calculated_static_permittivity_in_the_correction": 8.0, "charges": [{"charge": "+1", "starting_structures": "22", "it_is": "a fluoride ion", "its_anions": [{"atom": "F", "its_metals_(and_how_many_O_each_has)": "In at 2.17 Å (4 O), In at 2.17 Å (4 O)", "Bader_charge_e": -0.79}], "from_the_chosen_site_Å": 0.41, "film's_change": {"furthest_move": "In by 0.87 Å", "move_over_0.5_Å": "1 In", "bonds_made": "1 In–O"}, "atoms_within_3.5_Å_xyz": "F 0.00 0.00 0.00; In -0.38 0.59 -2.05; In -1.21 0.84 1.59; O 1.23 1.86 -1.59; Zn 2.48 1.15 -0.39; O -2.28 -0.86 1.38; O -1.93 -1.31 -1.89; O 0.17 2.47 1.94; O -2.32 2.15 0.38; In -2.37 -2.34 -0.03; O 0.32 -0.97 -3.21; O 2.90 1.21 1.46", "its_own_atoms'_wavenumbers_cm⁻¹": [360, 251, 183], "formation_energy_eV": {"r²SCAN": -1.36, "HSE06": -1.19, "DD-PBE0": -0.67, "HISS": -1.03, "HSE06, relaxed": -1.14}, "of_which_the_images'_correction_in_r²SCAN_eV": 0.15, "to_add_for_a_free_energy_eV": {"against": "1 bar of F₂ and 0.2 bar of O₂", "100 °C": -0.06, "250 °C": -0.09, "400 °C": -0.12}}, {"charge": "−1", "starting_structures": "36, of which 20 shared their charge with a band, or had no bond to hold it", "it_is": "a fluoride ion, with two electrons trapped near it", "its_anions": [{"atom": "F", "its_metals_(and_how_many_O_each_has)": "Zn at 2.13 Å (3 O), In at 2.24 Å (5 O), In at 2.45 Å (1 O)", "Bader_charge_e": -0.81}], "trapped_electrons": {"of_the_highest_filled_level": "In with 1 O has 50% (and gains 1.06 e)"}, "from_the_chosen_site_Å": 0.7, "film's_change": {"furthest_move": "In by 1.71 Å", "move_over_0.5_Å": "4 In, 6 O, 2 Zn and 1 Ga", "bonds_broken": "4 In–O", "bonds_made": "4 In–O, 2 Ga–O and 1 Zn–O"}, "atoms_within_3.5_Å_xyz": "F 0.00 0.00 0.00; Zn 1.70 1.26 -0.26; In -1.21 0.94 -1.64; In -0.66 -0.19 2.35; O 0.33 2.41 -1.05; O -0.20 -0.52 -2.88; O -2.59 -0.57 1.50; O -2.53 -0.97 -1.73; O 2.44 1.46 1.52; O -2.56 2.02 -0.10; O -0.28 2.50 2.13; O 2.51 -1.92 -1.19", "its_own_atoms'_wavenumbers_cm⁻¹": [288, 228, 181], "trapped_electrons'_Kohn–Sham_level_from_the_conduction_edge_eV": {"r²SCAN": -0.76, "HSE06": -1.33, "DD-PBE0": -2.59, "HISS": -1.75, "HSE06, relaxed": -1.57}, "formation_energy_eV": {"r²SCAN": -0.55, "HSE06": -0.71, "DD-PBE0": -1.06, "HISS": -0.46, "HSE06, relaxed": -0.77}, "of_which_the_images'_correction_in_r²SCAN_eV": 0.04, "to_add_for_a_free_energy_eV": {"against": "1 bar of F₂ and 0.2 bar of O₂"}}], "between_the_charges'_forms_in_r²SCAN_Å": {"+1 and −1": 0.6}, "levels_from_the_conduction_edge_eV": {"(+1/−1)": {"r²SCAN": 0.4, "HSE06": 0.24, "DD-PBE0": -0.19, "HISS": 0.28, "HSE06, relaxed": 0.19}}, "stablest_of_these_charges_at_the_conduction_edge,_before_any_hop": {"r²SCAN": "+1", "HSE06": "+1", "DD-PBE0": "−1", "HISS": "+1", "HSE06, relaxed": "+1"}, "those_methods_agree_on_it": false, "formation_energy_of_this_site's_bare_vacancy,_before_any_settling_elsewhere,_by_charge_eV": {"+2": {"r²SCAN": 3.18, "HSE06": 3.54, "DD-PBE0": 4.96, "HISS": 4.64}, "0": {"r²SCAN": 3.12, "HSE06": 2.92, "DD-PBE0": 2.97, "HISS": 3.16, "HSE06, relaxed": 2.92}}, "energy_of_filling_it_from_½F₂,_with_electrons_at_the_conduction_edge_eV": {"from charge 0 to +1": {"r²SCAN": -4.48, "HSE06": -4.11, "DD-PBE0": -3.65, "HISS": -4.19, "HSE06, relaxed": -4.07}, "from charge +2 to +1": {"r²SCAN": -4.54, "HSE06": -4.73, "DD-PBE0": -5.63, "HISS": -5.67}}, "if_it_parts_into_that_vacancy_and_a_distant_ion": {"added_ions_compared_in_this_cell": 2, "formation_energy_of_the_lowest_at_−1_eV": {"r²SCAN": -3.61, "HSE06": -3.62, "DD-PBE0": -4.37, "HISS": -4.26, "HSE06, relaxed": -3.65}, "its_sum_with_the_neutral_vacancy's_eV": {"r²SCAN": -0.49, "HSE06": -0.7, "DD-PBE0": -1.4, "HISS": -1.1, "HSE06, relaxed": -0.72}, "that_sum_over_the_searched_form_at_−1_eV": {"r²SCAN": 0.06, "HSE06": 0.01, "DD-PBE0": -0.34, "HISS": -0.64, "HSE06, relaxed": 0.04}, "level_(+1/−1)_with_that_sum,_from_the_conduction_edge_eV": {"r²SCAN": 0.43, "HSE06": 0.25, "DD-PBE0": -0.36, "HISS": -0.04, "HSE06, relaxed": 0.21}}, "notes": ["In r²SCAN, HSE06, HISS and relaxed HSE06 it's a shallow donor here, unless the ion can leave its site behind, and this form at −1 is at most metastable."], "note_on_the_runs": "A run of rough relaxations has up to four, with the time of all and the steps of the longest.", "run_times": ["rough r²SCAN relaxations of a search, in our DFT code, 33 runs (168 atoms): 135 to 4,410 s each on 4 vCPUs (AMD EPYC, Intel Xeon).", "relaxations with a learned potential, and not DFT (168 atoms): 7 s on one shared H100.", "r²SCAN relaxation and single point, in our DFT code, 2 runs (168 atoms): 457 to 475 s each on 8 vCPUs (Intel Xeon).", "single points in HSE06, DD-PBE0, HISS, with the search for lower states, in our DFT code, 2 runs (168 atoms): 44 to 49 s each on one H100.", "HSE06 relaxation and single point, in our DFT code, 2 runs (168 atoms): 25 to 31 s each on one H100.", "r²SCAN force constants by finite differences, in our DFT code, 3 runs (168 atoms): 350 to 389 s each on 8 vCPUs (AMD EPYC, Intel Xeon).", "the molecule F₂ in each method, with its modes, in our DFT code (2 atoms): 210 s on 8 vCPUs (Intel Xeon).", "the molecule O₂ in each method, in our DFT code (2 atoms): 75 s on one H200.", "rough r²SCAN relaxations of a search, in our DFT code (168 atoms): 8 s on one H200.", "r²SCAN relaxation and single point, in our DFT code (168 atoms): 14 s on one H200.", "single points in HSE06, DD-PBE0, HISS, with the search for lower states, in our DFT code (168 atoms): 44 s on one H200.", "HSE06 relaxation and single point, in our DFT code (168 atoms): 23 s on one H200.", "single points in r²SCAN, HSE06, DD-PBE0, HISS, with the search for lower states, in our DFT code (168 atoms): 162 s on one H200.", "single points in HSE06, with the search for lower states, in our DFT code (168 atoms): 43 s on one H200."]}